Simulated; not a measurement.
{"formula": "GeTe", "space_group": "Fm-3m", "property": "the electronic and static permittivities, Born charges and optical vibrations at Γ", "method": {"name": "the dielectric response, starting from the crystal as relaxed in HSEsol", "program": "our DFT code", "run_in": "HSEsol", "as_run": ["Our DFT code calculated the response to a field and the vibrations at Γ by perturbation theory in HSEsol, for the relaxed crystal."], "by_quantity": ["birefringence: HSEsol, of the electrons alone, at long wavelengths; in size", "refractive index: HSEsol, of the electrons alone, at long wavelengths"], "in_general": "Perturbation theory gives the electronic permittivity and, except in most magnets, the Born charges. Where it can't take the ground state's functional, another stands in. Harmonic vibrations give the ions' part. Against measurements, r²SCAN's electronic permittivity was typically 5% off (HSE06's 2%), at worst 31% high or 66% low, and the top frequency 3%. Across 120 crystals, r²SCAN's static permittivity was typically 4% off below 20, and 21% above. Our DFT code gives the electrons' response and force constants. A repeat uses VASP. Our own scripts take slopes where runs give only forces or Berry phases, impose symmetry and sum rules, find the modes, and apply Gonze and Lee's formulas.", "caveats": ["At room temperature the crystal is rhombohedral, so a measurement may be of that form and not of this one."]}, "notes": ["Our DFT code calculated the response to a field and the vibrations at Γ by perturbation theory in HSEsol, for the relaxed crystal."], "caution": "Some of these results are doubtful; see the notes after them.", "values": {"electronic_permittivity": 74.89, "static_permittivity": null, "refractive_index": 8.654, "birefringence": 0, "lowest_optical_vibration_at_Γ_in_cm⁻¹": -118, "highest_vibration_at_Γ_without_the_longitudinal_shift_in_cm⁻¹": -118, "highest_vibration_at_Γ_with_the_longitudinal_shift_in_cm⁻¹": 124}, "structure": {"cell": {"a": 5.894}, "sites": [["Ge", "4a", 0, 0, 0], ["Te", "4b", 0.5, 0.5, 0.5]], "relaxed_in": "HSEsol", "starting_structure": "a calculated one from the Materials Project"}, "notes_on_the_results": {"notes": ["Electronic permittivity ε∞, with the ions held: 74.89. Well below the gap and above the vibrations, the mean gives a refractive index of 8.654.", "Born charges in e, as means over directions: Ge +10.28, Te −10.28.", "The static permittivity is too unsure to count as a result. A vibration at Γ is imaginary, at 118i cm⁻¹, so in HSEsol the crystal would distort, unless zero-point motion or heat holds it. The ions' response holds only at a minimum. Moving the atoms along the vibration at 118i cm⁻¹ would lower the space group to I4mm, R3m or Imm2, or further, depending on how its components are combined. From the electrons and the real vibrations alone, the static permittivity would be 74.9.", "Optical vibrations at Γ, without the longitudinal shift, in cm⁻¹: 118i* (×3). Those marked * are infrared-active. With the field that a long polar wave brings, the highest frequency in any direction is 124 cm⁻¹."], "on_the_method": {"caveats": ["The static permittivity is too unsure to count as a result. A vibration at Γ is imaginary, at 118i cm⁻¹, so in HSEsol the crystal would distort, unless zero-point motion or heat holds it."]}}, "run_times": {"this_calculation": ["Our DFT code, HSEsol DFPT Γ-point phonons with their ground state (2 atoms, 9×9×9 k-mesh): 60 s on 16 vCPUs (AMD EPYC).", "Our DFT code, HSEsol single point (2 atoms, 6×6×6 k-mesh): 28 s on 16 vCPUs (AMD EPYC).", "Our DFT code, HSEsol DFPT permittivity and Born charges with their ground state (2 atoms, 6×6×6 k-mesh, 18×18×18 non-uniform k-mesh for the field's response in a reduced basis, 3×3×3 k-mesh for the exact exchange in that response): 78 s on 16 vCPUs (AMD EPYC).", "Together these used 44 vCPU-minutes."]}}